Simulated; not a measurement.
{"formula": "HfZrN2", "space_group": "R-3m", "property": "Bader charges", "method": {"name": "r²SCAN, with Bader's analysis of the density", "program": "our DFT code", "known_error": "In our tests on over 100 crystals, our DFT code's and VASP's mean charges of an element differed by 0.01 e in the median, and by about 0.3 e at most, in perchlorates, where our DFT code's match a calculation with all the electrons."}, "notes": ["A Bader charge is not an oxidation state: in a salt it's usually smaller, and in an alloy it also counts how the atoms share the space.", "Our own script averages the atoms' charges, and gives any maximum of the density on a bond between two like atoms of a non-metal or metalloid to those atoms.", "Electrons between the atoms, as in an electride, count as an atom's unless the density has a maximum there.", "The values leave out spin–orbit coupling."], "values": {"mean_charges_e": {"Hf": 2.12, "Zr": 1.88, "N": -2.0}, "mean_basin_volumes_Å3": {"Hf": 10.8, "Zr": 11.8, "N": 12.3}}, "structure": {"cell": {"a": 3.216, "c": 15.854}, "sites": [["Hf", "3a", 0, 0, 0], ["Zr", "3b", 0, 0, 0.5], ["N", "6c", 0, 0, 0.2538]], "relaxed_in": "r²SCAN", "starting_structure": "a calculated one from the Materials Project"}, "ground_state": {"method": "r²SCAN", "program": "our DFT code", "energy_above_hull_meV_per_atom": 50, "magnetic_order": "none"}, "notes_on_the_results": {"notes": ["The remaining notes are on the crystal's structure and ground state.", "The crystal lies 50 meV per atom above another structure of this formula, one from Alexandria in space group P6_3/mmc."]}, "run_times": {"this_property": ["Our DFT code, r²SCAN single point with Bader charges (4 atoms, 5,324 k-points): 22 s on 4 vCPUs (AMD EPYC)."]}}